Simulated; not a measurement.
{"material": "amorphous Ta₂Zr₂O₉ on Si", "family": "amorphous insulators on silicon, germanium and other cubic channels", "design": {"channel": "Si", "host": "Zr", "guest": "Ta", "share": 0.5, "nitrogen": 0}, "what": "one periodic stack of amorphous Ta₂Zr₂O₉ and Si(001), with two interfaces", "formula": "Ta16Zr16O88Si88", "method": "A stack is periodic, with two abrupt interfaces on Si(001), and has no native oxide, interlayer, hydrogen or fixed charge. The insulator has just enough extra anions to take the electrons of the faces' cut bonds. The insulator was melted and quenched between the faces by the learned potential PET-MAD, with every mass set to 25 u, under restraints that keep the channel whole, its back bonds free of anions, the anions apart and the film unpolarised. Then r²SCAN relaxed it for up to about eight steps at one k-point, with the channel's inner planes held, and lined up the two sides by the potentials at their atoms. The insulator's edges are medians over 6 cells of the glass alone, which PET-MAD quenched and r²SCAN relaxed. They are from PBE0 with 1/ε∞ of exact exchange, in one snapshot of PET-MAD's zero-point and 300 K vibrations. The channel's edges are HSE06's at r²SCAN's lattice, with the valence edge raised as spin–orbit coupling raises r²SCAN's. The code is our DFT code, but for the channel's lattice and spin–orbit shift and the glass's ε∞, which are VASP's.", "check_against_measurements": {"summary": "This method failed its check, against internal photoemission from one group on 12 channels and photoemission from seven groups on silicon. Between channels, a change in the insulator's conduction edge over the channel's valence edge was 0.68 eV off (root mean square), where 0.5 was allowed and predicting no change gives 0.70. A change of insulator was 0.69 eV off for electrons, against 0.64, and 0.87 for holes, against 0.92. Without silica, both were about twice as far off as predicting no change. Against internal photoemission, the conduction edges of insulators other than silica lay 0.5 eV too low on silicon, on average, and 0.5 eV too high on germanium. Barriers for holes were 0.7 eV too high on average, and Al₂O₃'s and HfO₂'s on silicon 0.9 to 2.3 eV too high. Nine of the alloy channels weren't compared, SiGe among them. The channel's gap, which the barrier for electrons subtracts, is unchecked, as are the density, the permittivity and the bonds.", "properties": {}}, "caveats": ["The potential feels no long-range field, and it sets where the ions near the interface end up, and so the interface's dipole. Melting eight pairs again in r²SCAN moved their mean barriers by up to 0.7 eV, and the standard errors leave that out.", "A stack has a gap if r²SCAN gives it over 0.3 eV at its one k-point. The others are averaged in, and the mean is unsound if they are the majority.", "By our own rule, a cell is partly crystallised if its cations' strongest Bragg peak is over half a perfect crystal's. Glassy ones have 0.15 to 0.4 of it, and some lie between.", "The hybrid's gaps of these glasses can miss those of real films by about 2 eV either way. Silica's is 9.9 eV against a measured 8.9 (Afanas'ev and Stesmans, 2000)."], "against_photoemission": "This very pair wasn't compared. In the check's Ta₂O₅ on Si, the barrier for holes is 0.53 eV above one group's measured value. In the check's ZrO₂ on Si, the insulator's conduction edge over the channel's valence edge is 0.57 eV below the median of 3 series of measurements (whose values span 1.0 eV), and the barrier for holes is 0.30 eV above the median of 3 series of measurements (whose values span 0.6 eV). This design may miss by another amount.", "this_stack": {"electron_barrier_ev": 0.828, "hole_barrier_ev": 3.607, "r2scan_gap_at_one_k_point_ev": 0.886}, "mean_of_all_stacks": {"electron_barrier_ev": 0.8, "hole_barrier_ev": 3.636, "percent_with_a_gap": 100.0}, "partly_crystallised": false, "strongest_bragg_peak_of_the_cations": 0.194, "mean_atom_of_the_channel_faces": {"bonds_to_insulator_anions": 2.0, "bonds_to_insulator_cations": 0.0, "bonds_along_the_face": 0.0, "share_with_under_four_bonds": 0.0}, "largest_force_left_ev_angstrom": 0.123, "quench_ps": 14.1, "structure_from_learned_potential": {"lattice_angstrom": [[10.88, 0.0, 0.0], [0.0, 10.88, 0.0], [0.0, 0.0, 29.917]], "sites_fractional": [["Si", 0.9741, 0.9907, 0.4542], ["Si", 0.2832, 0.2712, 0.4537], ["Si", 0.03, 0.5209, 0.4533], ["Si", 0.2403, 0.7251, 0.4598], ["Si", 0.5327, 0.0168, 0.4528], ["Si", 0.7293, 0.2313, 0.4555], ["Si", 0.4816, 0.485, 0.454], ["Si", 0.7955, 0.7598, 0.4573], ["Si", 0.133, 0.3731, 0.41], ["Si", 0.3856, 0.1245, 0.4089], ["Si", 0.1325, 0.8794, 0.4149], ["Si", 0.3755, 0.6267, 0.4092], ["Si", 0.6284, 0.3789, 0.4106], ["Si", 0.8714, 0.1287, 0.4081], ["Si", 0.6379, 0.8661, 0.4122], ["Si", 0.8898, 0.6255, 0.4066], ["Si", 0.002, 0.2524, 0.3647], ["Si", 0.2524, 0.0013, 0.3656], ["Si", 0.0096, 0.7583, 0.3639], ["Si", 0.2516, 0.5012, 0.3634], ["Si", 0.5045, 0.2542, 0.3635], ["Si", 0.75, 0.9981, 0.3637], ["Si", 0.5035, 0.7519, 0.3653], ["Si", 0.7536, 0.5026, 0.3646], ["Si", 0.125, 0.125, 0.3182], ["Si", 0.375, 0.375, 0.3182], ["Si", 0.125, 0.625, 0.3182], ["Si", 0.375, 0.875, 0.3182], ["Si", 0.625, 0.125, 0.3182], ["Si", 0.875, 0.375, 0.3182], ["Si", 0.625, 0.625, 0.3182], ["Si", 0.875, 0.875, 0.3182], ["Si", 0.0, 0.0, 0.2727], ["Si", 0.25, 0.25, 0.2727], ["Si", 0.0, 0.5, 0.2727], ["Si", 0.25, 0.75, 0.2727], ["Si", 0.5, 0.0, 0.2727], ["Si", 0.75, 0.25, 0.2727], ["Si", 0.5, 0.5, 0.2727], ["Si", 0.75, 0.75, 0.2727], ["Si", 0.125, 0.375, 0.2273], ["Si", 0.375, 0.125, 0.2273], ["Si", 0.125, 0.875, 0.2273], ["Si", 0.375, 0.625, 0.2273], ["Si", 0.625, 0.375, 0.2273], ["Si", 0.875, 0.125, 0.2273], ["Si", 0.625, 0.875, 0.2273], ["Si", 0.875, 0.625, 0.2273], ["Si", 0.0, 0.25, 0.1818], ["Si", 0.25, 0.0, 0.1818], ["Si", 0.0, 0.75, 0.1818], ["Si", 0.25, 0.5, 0.1818], ["Si", 0.5, 0.25, 0.1818], ["Si", 0.75, 0.0, 0.1818], ["Si", 0.5, 0.75, 0.1818], ["Si", 0.75, 0.5, 0.1818], ["Si", 0.125, 0.125, 0.1364], ["Si", 0.375, 0.375, 0.1364], ["Si", 0.125, 0.625, 0.1364], ["Si", 0.375, 0.875, 0.1364], ["Si", 0.625, 0.125, 0.1364], ["Si", 0.875, 0.375, 0.1364], ["Si", 0.625, 0.625, 0.1364], ["Si", 0.875, 0.875, 0.1364], ["Si", 0.0026, 0.996, 0.0896], ["Si", 0.2483, 0.2507, 0.0912], ["Si", 0.997, 0.5008, 0.0896], ["Si", 0.2467, 0.7532, 0.0894], ["Si", 0.499, 0.9993, 0.0895], ["Si", 0.7514, 0.2484, 0.0899], ["Si", 0.5008, 0.4979, 0.0924], ["Si", 0.7491, 0.7504, 0.0918], ["Si", 0.1233, 0.3751, 0.0451], ["Si", 0.3671, 0.1214, 0.0451], ["Si", 0.1219, 0.8709, 0.0396], ["Si", 0.3723, 0.6199, 0.0485], ["Si", 0.6221, 0.3722, 0.046], ["Si", 0.8766, 0.1219, 0.0447], ["Si", 0.6279, 0.8735, 0.045], ["Si", 0.8664, 0.6245, 0.0449], ["Si", 0.0132, 0.2355, 0.9999], ["Si", 0.2209, 0.029, 0.9958], ["Si", 0.9738, 0.7554, 0.996], ["Si", 0.2715, 0.478, 0.0011], ["Si", 0.4758, 0.2655, 0.003], ["Si", 0.7772, 0.9739, 0.9998], ["Si", 0.5107, 0.7288, 0.005], ["Si", 0.7159, 0.5216, 0.0007], ["O", 0.3075, 0.7556, 0.5068], ["Zr", 0.5181, 0.5068, 0.5662], ["O", 0.4785, 0.3081, 0.8294], ["O", 0.0313, 0.9849, 0.8438], ["O", 0.4334, 0.5625, 0.7736], ["O", 0.4858, 0.9646, 0.8916], ["O", 0.7301, 0.9217, 0.8458], ["O", 0.7777, 0.2882, 0.5032], ["O", 0.5777, 0.667, 0.5901], ["O", 0.6288, 0.1248, 0.469], ["O", 0.6457, 0.2652, 0.7206], ["O", 0.2356, 0.7097, 0.787], ["O", 0.7141, 0.9999, 0.7257], ["Ta", 0.4867, 0.2896, 0.8962], ["O", 0.8711, 0.2469, 0.8719], ["Zr", 0.5233, 0.1179, 0.7054], ["O", 0.7217, 0.3637, 0.8047], ["O", 0.4766, 0.9484, 0.4956], ["Zr", 0.9195, 0.6883, 0.725], ["O", 0.9643, 0.4775, 0.4992], ["O", 0.3188, 0.296, 0.8971], ["O", 0.198, 0.9612, 0.7667], ["O", 0.0863, 0.2511, 0.8322], ["O", 0.0072, 0.6759, 0.9525], ["Zr", 0.1281, 0.6056, 0.9054], ["Zr", 0.2522, 0.3015, 0.7102], ["Ta", 0.196, 0.5312, 0.6197], ["O", 0.2007, 0.3874, 0.7661], ["O", 0.9419, 0.3042, 0.9592], ["O", 0.621, 0.1687, 0.8733], ["O", 0.6521, 0.5022, 0.7387], ["Ta", 0.8711, 0.3863, 0.9072], ["Ta", 0.9609, 0.1355, 0.8239], ["O", 0.5493, 0.0848, 0.7788], ["Ta", 0.7097, 0.6626, 0.6318], ["O", 0.7548, 0.7426, 0.7646], ["O", 0.1092, 0.1732, 0.6019], ["O", 0.8779, 0.8692, 0.9853], ["O", 0.7828, 0.1182, 0.8059], ["Ta", 0.3407, 0.8268, 0.6693], ["O", 0.723, 0.0268, 0.9521], ["Zr", 0.4107, 0.7031, 0.8178], ["O", 0.1423, 0.3855, 0.6533], ["Ta", 0.6529, 0.9519, 0.9003], ["O", 0.0109, 0.8331, 0.7662], ["O", 0.8948, 0.3405, 0.6849], ["O", 0.7961, 0.6851, 0.5045], ["Zr", 0.8892, 0.581, 0.5475], ["O", 0.8149, 0.5816, 0.6799], ["Zr", 0.3649, 0.0129, 0.7887], ["O", 0.1876, 0.9035, 0.6778], ["Zr", 0.6756, 0.8976, 0.7833], ["O", 0.4278, 0.9506, 0.7047], ["O", 0.3724, 0.4372, 0.6932], ["Zr", 0.0621, 0.983, 0.7183], ["O", 0.5255, 0.539, 0.5023], ["O", 0.7693, 0.5153, 0.8703], ["O", 0.6021, 0.5146, 0.6572], ["O", 0.2013, 0.7749, 0.9124], ["Ta", 0.7593, 0.2981, 0.5666], ["O", 0.5553, 0.3205, 0.5668], ["O", 0.6939, 0.8177, 0.6577], ["O", 0.4346, 0.701, 0.8853], ["Zr", 0.7401, 0.5486, 0.8004], ["Ta", 0.7273, 0.3898, 0.6862], ["O", 0.2835, 0.9857, 0.9492], ["Ta", 0.0079, 0.2414, 0.6469], ["O", 0.0643, 0.5661, 0.5837], ["O", 0.8806, 0.88, 0.4682], ["O", 0.3956, 0.8487, 0.6126], ["O", 0.8459, 0.7006, 0.5984], ["O", 0.3824, 0.3775, 0.4672], ["Zr", 0.3736, 0.8931, 0.5461], ["O", 0.3756, 0.3733, 0.9921], ["O", 0.3108, 0.1326, 0.8291], ["O", 0.1302, 0.6254, 0.47], ["O", 0.2195, 0.5044, 0.846], ["Ta", 0.6396, 0.2169, 0.8116], ["O", 0.6658, 0.7909, 0.9178], ["O", 0.4362, 0.0692, 0.572], ["O", 0.6958, 0.3042, 0.6336], ["O", 0.1161, 0.1713, 0.6932], ["O", 0.4337, 0.7952, 0.9655], ["Ta", 0.5411, 0.1671, 0.6014], ["O", 0.2425, 0.669, 0.651], ["O", 0.5233, 0.2172, 0.9544], ["O", 0.9159, 0.3011, 0.5918], ["Ta", 0.4885, 0.547, 0.7147], ["O", 0.0071, 0.467, 0.8909], ["Ta", 0.35, 0.8534, 0.9131], ["O", 0.079, 0.6106, 0.724], ["O", 0.7026, 0.1358, 0.5723], ["O", 0.6278, 0.0578, 0.6479], ["O", 0.2339, 0.2214, 0.5014], ["O", 0.4455, 0.2101, 0.6536], ["Zr", 0.6222, 0.6106, 0.8993], ["O", 0.0007, 0.067, 0.5001], ["O", 0.3382, 0.4989, 0.5862], ["O", 0.5326, 0.4489, 0.9077], ["Zr", 0.1344, 0.1166, 0.5399], ["O", 0.6064, 0.6227, 0.9825], ["O", 0.7593, 0.4754, 0.9514], ["Zr", 0.2604, 0.313, 0.8319], ["O", 0.7402, 0.4842, 0.5699], ["O", 0.3578, 0.1744, 0.7382], ["Ta", 0.122, 0.8462, 0.8161], ["O", 0.9196, 0.5676, 0.7835], ["O", 0.9872, 0.104, 0.764], ["Ta", 0.7765, 0.9721, 0.6699], ["O", 0.9023, 0.0919, 0.6573], ["O", 0.0626, 0.7004, 0.8431], ["O", 0.2974, 0.8766, 0.8417], ["O", 0.227, 0.5296, 0.9535], ["O", 0.1161, 0.1335, 0.9836], ["O", 0.4537, 0.7057, 0.6968], ["O", 0.9154, 0.8688, 0.6908], ["Zr", 0.1179, 0.5613, 0.7883], ["O", 0.6045, 0.6458, 0.8326], ["O", 0.2101, 0.9597, 0.5477], ["O", 0.4977, 0.8516, 0.7914]]}, "structure_after_r2scan": {"lattice_angstrom": [[10.88, 0.0, 0.0], [0.0, 10.88, 0.0], [0.0, 0.0, 29.917]], "sites_fractional": [["Si", 0.9719, 0.9887, 0.4534], ["Si", 0.2805, 0.2713, 0.4525], ["Si", 0.0302, 0.5222, 0.4519], ["Si", 0.2383, 0.7269, 0.4583], ["Si", 0.5308, 0.0177, 0.4525], ["Si", 0.7285, 0.2308, 0.4552], ["Si", 0.4782, 0.4837, 0.4527], ["Si", 0.7932, 0.7592, 0.4551], ["Si", 0.1312, 0.3728, 0.4095], ["Si", 0.3837, 0.1239, 0.4092], ["Si", 0.1313, 0.8803, 0.4149], ["Si", 0.3739, 0.6272, 0.4088], ["Si", 0.6286, 0.3795, 0.4109], ["Si", 0.8708, 0.1286, 0.408], ["Si", 0.6346, 0.8653, 0.4126], ["Si", 0.8889, 0.6252, 0.4058], ["Si", 0.001, 0.2516, 0.3641], ["Si", 0.2518, 0.0011, 0.3652], ["Si", 0.0093, 0.7582, 0.3636], ["Si", 0.2507, 0.5008, 0.363], ["Si", 0.504, 0.2536, 0.3636], ["Si", 0.7485, 0.9972, 0.3637], ["Si", 0.5028, 0.7513, 0.3648], ["Si", 0.7532, 0.502, 0.3641], ["Si", 0.125, 0.125, 0.3182], ["Si", 0.375, 0.375, 0.3182], ["Si", 0.125, 0.625, 0.3182], ["Si", 0.375, 0.875, 0.3182], ["Si", 0.625, 0.125, 0.3182], ["Si", 0.875, 0.375, 0.3182], ["Si", 0.625, 0.625, 0.3182], ["Si", 0.875, 0.875, 0.3182], ["Si", 0.0, 0.0, 0.2727], ["Si", 0.25, 0.25, 0.2727], ["Si", 0.0, 0.5, 0.2727], ["Si", 0.25, 0.75, 0.2727], ["Si", 0.5, 0.0, 0.2727], ["Si", 0.75, 0.25, 0.2727], ["Si", 0.5, 0.5, 0.2727], ["Si", 0.75, 0.75, 0.2727], ["Si", 0.125, 0.375, 0.2273], ["Si", 0.375, 0.125, 0.2273], ["Si", 0.125, 0.875, 0.2273], ["Si", 0.375, 0.625, 0.2273], ["Si", 0.625, 0.375, 0.2273], ["Si", 0.875, 0.125, 0.2273], ["Si", 0.625, 0.875, 0.2273], ["Si", 0.875, 0.625, 0.2273], ["Si", 0.0, 0.25, 0.1818], ["Si", 0.25, 0.0, 0.1818], ["Si", 0.0, 0.75, 0.1818], ["Si", 0.25, 0.5, 0.1818], ["Si", 0.5, 0.25, 0.1818], ["Si", 0.75, 0.0, 0.1818], ["Si", 0.5, 0.75, 0.1818], ["Si", 0.75, 0.5, 0.1818], ["Si", 0.125, 0.125, 0.1364], ["Si", 0.375, 0.375, 0.1364], ["Si", 0.125, 0.625, 0.1364], ["Si", 0.375, 0.875, 0.1364], ["Si", 0.625, 0.125, 0.1364], ["Si", 0.875, 0.375, 0.1364], ["Si", 0.625, 0.625, 0.1364], ["Si", 0.875, 0.875, 0.1364], ["Si", 0.0024, 0.9959, 0.0899], ["Si", 0.2469, 0.2521, 0.091], ["Si", 0.9958, 0.5016, 0.0897], ["Si", 0.2459, 0.7542, 0.0896], ["Si", 0.4975, 0.0008, 0.0895], ["Si", 0.7495, 0.2496, 0.0901], ["Si", 0.5004, 0.4976, 0.092], ["Si", 0.749, 0.7504, 0.092], ["Si", 0.1207, 0.3764, 0.0446], ["Si", 0.3648, 0.1227, 0.0444], ["Si", 0.1204, 0.8709, 0.0391], ["Si", 0.3699, 0.6202, 0.0486], ["Si", 0.6191, 0.3696, 0.0443], ["Si", 0.8753, 0.1226, 0.0458], ["Si", 0.6267, 0.8741, 0.0456], ["Si", 0.8649, 0.6243, 0.0443], ["Si", 0.01, 0.2349, 0.0007], ["Si", 0.2161, 0.0317, 0.9964], ["Si", 0.9702, 0.7576, 0.996], ["Si", 0.2682, 0.4806, 0.0012], ["Si", 0.4686, 0.2672, 0.0012], ["Si", 0.777, 0.9746, 0.0015], ["Si", 0.5095, 0.7292, 0.0063], ["Si", 0.7124, 0.5222, 0.001], ["O", 0.3057, 0.7619, 0.5052], ["Zr", 0.5121, 0.5137, 0.5649], ["O", 0.4731, 0.3219, 0.8252], ["O", 0.0263, 0.9901, 0.8446], ["O", 0.4278, 0.574, 0.773], ["O", 0.4905, 0.9627, 0.8924], ["O", 0.7396, 0.9293, 0.8507], ["O", 0.7724, 0.2856, 0.5044], ["O", 0.5705, 0.6706, 0.591], ["O", 0.6278, 0.1251, 0.468], ["O", 0.6349, 0.2704, 0.7247], ["O", 0.235, 0.7196, 0.7882], ["O", 0.699, 0.0061, 0.7256], ["Ta", 0.4764, 0.2946, 0.894], ["O", 0.8707, 0.247, 0.8712], ["Zr", 0.5117, 0.1164, 0.7085], ["O", 0.7299, 0.3699, 0.8033], ["O", 0.4761, 0.9572, 0.4975], ["Zr", 0.9158, 0.7047, 0.7268], ["O", 0.962, 0.478, 0.4977], ["O", 0.3089, 0.3168, 0.8933], ["O", 0.1965, 0.9737, 0.7704], ["O", 0.0845, 0.249, 0.8266], ["O", 0.0011, 0.6813, 0.9508], ["Zr", 0.1225, 0.6094, 0.9062], ["Zr", 0.2566, 0.3033, 0.7072], ["Ta", 0.1902, 0.5376, 0.6191], ["O", 0.1998, 0.397, 0.762], ["O", 0.9328, 0.3021, 0.9602], ["O", 0.6145, 0.1869, 0.8704], ["O", 0.65, 0.5122, 0.7399], ["Ta", 0.8695, 0.3857, 0.9081], ["Ta", 0.954, 0.1385, 0.824], ["O", 0.542, 0.09, 0.7801], ["Ta", 0.7066, 0.6735, 0.6321], ["O", 0.7559, 0.7589, 0.7689], ["O", 0.0952, 0.1787, 0.6015], ["O", 0.8765, 0.8724, 0.9839], ["O", 0.7705, 0.1184, 0.8043], ["Ta", 0.3327, 0.832, 0.6688], ["O", 0.7209, 0.0314, 0.9542], ["Zr", 0.4138, 0.7095, 0.82], ["O", 0.1375, 0.3908, 0.6521], ["Ta", 0.6561, 0.9457, 0.9042], ["O", 0.0141, 0.8414, 0.7674], ["O", 0.8862, 0.355, 0.6852], ["O", 0.7896, 0.6824, 0.5025], ["Zr", 0.8802, 0.5772, 0.545], ["O", 0.8117, 0.6088, 0.6811], ["Zr", 0.3634, 0.0185, 0.7948], ["O", 0.1816, 0.911, 0.6783], ["Zr", 0.6802, 0.9169, 0.7876], ["O", 0.4189, 0.9543, 0.7061], ["O", 0.3703, 0.4484, 0.6924], ["Zr", 0.0636, 0.9924, 0.7213], ["O", 0.521, 0.541, 0.5011], ["O", 0.7742, 0.5184, 0.8701], ["O", 0.6038, 0.522, 0.659], ["O", 0.2017, 0.7766, 0.9125], ["Ta", 0.7462, 0.2983, 0.5672], ["O", 0.5428, 0.326, 0.5694], ["O", 0.6943, 0.8365, 0.651], ["O", 0.4344, 0.7044, 0.8867], ["Zr", 0.7422, 0.5556, 0.8015], ["Ta", 0.7173, 0.3913, 0.6888], ["O", 0.2805, 0.9894, 0.9493], ["Ta", 0.0012, 0.2513, 0.6469], ["O", 0.0593, 0.5692, 0.583], ["O", 0.8795, 0.8774, 0.4677], ["O", 0.3875, 0.8603, 0.6129], ["O", 0.8377, 0.6978, 0.5956], ["O", 0.3801, 0.3764, 0.4671], ["Zr", 0.3676, 0.8991, 0.5451], ["O", 0.3717, 0.3772, 0.9896], ["O", 0.3188, 0.1397, 0.8357], ["O", 0.1296, 0.6261, 0.4695], ["O", 0.2123, 0.5071, 0.8427], ["Ta", 0.6332, 0.2311, 0.8089], ["O", 0.6713, 0.7853, 0.9202], ["O", 0.4198, 0.0807, 0.5741], ["O", 0.6838, 0.3079, 0.6363], ["O", 0.1097, 0.1794, 0.6933], ["O", 0.4342, 0.7997, 0.9668], ["Ta", 0.5241, 0.1754, 0.6048], ["O", 0.2383, 0.6773, 0.6498], ["O", 0.5092, 0.2183, 0.9514], ["O", 0.9022, 0.3099, 0.5931], ["Ta", 0.4859, 0.5569, 0.7151], ["O", 0.0091, 0.4612, 0.8933], ["Ta", 0.3496, 0.8573, 0.9151], ["O", 0.0759, 0.6267, 0.7223], ["O", 0.6844, 0.139, 0.5746], ["O", 0.6128, 0.0689, 0.6504], ["O", 0.2258, 0.2226, 0.4999], ["O", 0.4258, 0.2165, 0.6579], ["Zr", 0.6256, 0.6061, 0.9016], ["O", 0.9947, 0.0667, 0.4994], ["O", 0.3304, 0.5047, 0.5851], ["O", 0.5296, 0.4506, 0.9063], ["Zr", 0.1259, 0.121, 0.539], ["O", 0.602, 0.622, 0.9824], ["O", 0.7553, 0.4817, 0.9503], ["Zr", 0.2573, 0.3207, 0.8281], ["O", 0.7272, 0.4828, 0.5669], ["O", 0.3486, 0.1796, 0.7423], ["Ta", 0.1208, 0.8505, 0.8186], ["O", 0.9206, 0.5762, 0.7825], ["O", 0.9715, 0.1065, 0.7633], ["Ta", 0.7697, 0.9861, 0.6706], ["O", 0.8891, 0.1096, 0.6561], ["O", 0.0584, 0.7053, 0.8434], ["O", 0.2966, 0.882, 0.8441], ["O", 0.2221, 0.5358, 0.954], ["O", 0.1118, 0.1347, 0.9819], ["O", 0.4532, 0.7133, 0.6945], ["O", 0.9081, 0.8884, 0.6938], ["Zr", 0.1186, 0.5686, 0.7852], ["O", 0.6017, 0.6417, 0.8341], ["O", 0.2037, 0.9648, 0.5448], ["O", 0.5032, 0.8598, 0.7959]]}, "definitions": "The barrier for holes is the channel's valence edge less the insulator's, and that for electrons is the insulator's conduction edge less the channel's. By our own rule, the glass's valence edge passes over one filled level for every 20 anions, which in oxides usually puts it 0.2 to 0.7 eV under the highest, and with nitrogen can put it further. Its conduction edge passes over up to as many empty levels that are spread over fewer than ten atoms.", "run_times": ["r²SCAN and HSE06 on the channel's crystal in our DFT code (8 atoms): 26 s on 16 vCPUs (Intel Xeon).", "melt, quench and vibrations of the glass with PET-MAD, 6 runs (104 atoms): 978 to 2,252 s each on 4 vCPUs (AMD EPYC, Intel Xeon).", "r²SCAN relaxation of the glass in our DFT code, 6 runs (104 atoms): 138 to 628 s each on 16 vCPUs (AMD EPYC, Intel Xeon).", "levels of the glass in our DFT code, once with HSE06 and twice with dielectric-dependent PBE0, 6 runs (104 atoms): 210 to 450 s each on 16 vCPUs (AMD EPYC).", "melt and quench of the insulator on the channel with PET-MAD, 10 runs (208 atoms): 458 to 1,160 s each on 16 vCPUs (AMD EPYC, Intel Xeon).", "r²SCAN relaxation of the stack in our DFT code, 10 runs (208 atoms): 94 to 381 s each on 16 vCPUs (AMD EPYC, Intel Xeon)."]}